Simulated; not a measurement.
{"formula": "AuScSnSe3", "space_group": "Pnma", "property": "electric field gradients and quadrupole couplings", "method": {"name": "r²SCAN+rVV10", "program": "dft", "known_error": "These runs use's own PAW data, which differ from the ground state's."}, "notes": ["The gradients are for atoms at rest. Vzz is the tensor's principal value of largest size. A coupling is the size of eQVzz/h, for the isotope's tabulated quadrupole moment Q (Stone, IAEA, INDC(NDS)-0833, 2021). A site's number counts its element's sites in the structure's order.", "Spin–orbit coupling is left out, which can move the gradients at and beside Au and Sn. In our tests it moved some heavy elements' by next to nothing, and Bi's in Bi₂Se₃ by over half."], "caution": "The crystal's structure or ground state is in some doubt; see the notes after the results.", "structure": {"cell": {"a": 9.933, "b": 3.944, "c": 14.988}, "sites": [["Au", "4c", 0.1865, 0.25, 0.1498], ["Sc", "4c", 0.161, 0.25, 0.4618], ["Sn", "4c", 0.0136, 0.25, 0.7978], ["Se", "4c", 0.1595, 0.25, 0.9893], ["Se", "4c", 0.2894, 0.25, 0.2972], ["Se", "4c", 0.5028, 0.25, 0.8924]], "relaxed_in": "r²SCAN+rVV10", "starting_structure": "a calculated one from the Open Quantum Materials Database"}, "values": {"sites": {"Au": {"Vzz_1e21_V_per_m2": -40.5, "asymmetry": 0.07, "Vzz_axis": "towards a neighbouring Se", "isotope": "197Au", "quadrupole_coupling_size_MHz": 536, "highest_NQR_line_MHz": 268}, "Sc": {"Vzz_1e21_V_per_m2": 1.78, "asymmetry": 0.02, "isotope": "45Sc", "quadrupole_coupling_size_MHz": 9.46, "highest_NQR_line_MHz": 2.03}, "Sn": {"Vzz_1e21_V_per_m2": 13.7, "asymmetry": 0.59}, "Se1": {"Vzz_1e21_V_per_m2": 22.6, "asymmetry": 0.1}, "Se2": {"Vzz_1e21_V_per_m2": 11.2, "asymmetry": 0.61}, "Se3": {"Vzz_1e21_V_per_m2": 12.2, "asymmetry": 0.04}}}, "ground_state": {"method": "r²SCAN+rVV10", "program": "dft", "energy_above_hull_meV_per_atom": 46, "magnetic_order": "none"}, "notes_on_the_results": {"notes": ["Among the atoms of Au, Vzz lies along 2 different directions.", "By Löwdin's projections in the DFT code, Au's d orbitals hold 9.64 electrons, and dxy + dx²−y² − (dxz + dyz)/2 − dz² is +0.16, with z along the axis of Vzz. These counts move charge from anions to cations, so they compare only between sites with like neighbours, and to about 0.03 electron. A positive imbalance makes Vzz more positive, but uneven p orbitals, which aren't counted, often outweigh it.", "The gradient at Au is less sure than the known error says. Those of linear gold(I) were 11 to 38% too small, and those of square-planar gold(III) up to 1.9 mm/s off, most of all where the measured one is near zero.", "The remaining notes are on the crystal's structure and ground state.", "In r²SCAN+rVV10, a gap as narrow as this crystal's is often half the real one, or less."]}, "run_times": {"this_property": ["r²SCAN+rVV10 single point with electric field gradients (24 atoms, 72 k-points): 38 s on 4 vCPUs (Intel Xeon).", "r²SCAN+rVV10 single point (24 atoms, 72 k-points): 33 s on 16 vCPUs (AMD EPYC).", "Together these used 11 vCPU-minutes."]}}